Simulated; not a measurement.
{"formula": "Bi3O3(AsO4)", "space_group": "R3m", "property": "infrared spectrum", "method": {"name": "r²SCAN, from the harmonic vibrations at Γ and the Born charges", "program": "dft", "known_error": "In our tests of r²SCAN on 200 measured infrared and Raman lines of 41 crystals, half of the frequencies were within 1.6% and nine in ten within 7%, soft ones worst, but no intensity was compared with a measurement."}, "notes": ["By symmetry, the optical modes are 7A1 + 10E, seen in both Raman and infrared spectra; and 3A2, seen in neither.", "Only a few kinds of bond are examined in naming a mode's motion, so it may also stretch others.", "The lines are at their harmonic, transverse frequencies. Stability away from Γ wasn't calculated. Intensities are areas, averaged over directions and for a mole of the formula as it's written. A relative one has the largest as 100, and is null where symmetry forbids the line. Brackets give the direction of the field that is absorbed. Only the main shares of the kinetic energy are given.", "r²SCAN can greatly overstate the polar distortion of a salt of Pb or Bi, and the frequencies and the static permittivity may then be well off.", "The values leave out spin–orbit coupling.", "The remaining notes are on the crystal's structure and ground state.", "With spin–orbit coupling a gap in r²SCAN is usually too narrow, so it needn't be nearer the real one than the gap without."], "caution": "Some of these results are doubtful; see the notes after them.", "values": {"infrared_active_lines": 17, "strongest_line_cm-1": 598, "its_intensity_km_per_mol": 2507, "total_intensity_km_per_mol": 10463, "highest_polar_longitudinal_frequency_cm-1": 791, "lines": [{"frequency_cm-1": 42, "symmetry": "E (⊥ c)", "relative_intensity": 4, "raman_active": true, "kinetic_energy": "Bi 89%"}, {"frequency_cm-1": 56, "symmetry": "A2", "relative_intensity": null, "raman_active": false, "kinetic_energy": "Bi 91%"}, {"frequency_cm-1": 98, "symmetry": "E (⊥ c)", "relative_intensity": 15, "raman_active": true, "kinetic_energy": "O 39%, As 31%, Bi 30%", "motion": "shifts AsO₄ groups"}, {"frequency_cm-1": 132, "symmetry": "A1 (∥ c)", "relative_intensity": 23, "raman_active": true, "kinetic_energy": "Bi 71%, O 21%"}, {"frequency_cm-1": 139, "symmetry": "A1 (∥ c)", "relative_intensity": 21, "raman_active": true, "kinetic_energy": "Bi 46%, As 29%, O 24%"}, {"frequency_cm-1": 142, "symmetry": "E (⊥ c)", "relative_intensity": 0, "raman_active": true, "kinetic_energy": "Bi 76%, O 22%"}, {"frequency_cm-1": 175, "symmetry": "E (⊥ c)", "relative_intensity": 0, "raman_active": true, "kinetic_energy": "O 88%"}, {"frequency_cm-1": 185, "symmetry": "A2", "relative_intensity": null, "raman_active": false, "kinetic_energy": "O 94%", "motion": "turns AsO₄ groups"}, {"frequency_cm-1": 189, "symmetry": "E (⊥ c)", "relative_intensity": 16, "raman_active": true, "kinetic_energy": "O 88%"}, {"frequency_cm-1": 299, "symmetry": "E (⊥ c)", "relative_intensity": 14, "raman_active": true, "kinetic_energy": "O 89%", "motion": "bends AsO₄ groups"}, {"frequency_cm-1": 305, "symmetry": "A1 (∥ c)", "relative_intensity": 14, "raman_active": true, "kinetic_energy": "O 90%"}, {"frequency_cm-1": 365, "symmetry": "E (⊥ c)", "relative_intensity": 52, "raman_active": true, "kinetic_energy": "O 88%", "motion": "bends AsO₄ groups"}, {"frequency_cm-1": 375, "symmetry": "A1 (∥ c)", "relative_intensity": 0, "raman_active": true, "kinetic_energy": "O 91%", "motion": "bends AsO₄ groups"}, {"frequency_cm-1": 395, "symmetry": "A1 (∥ c)", "relative_intensity": 47, "raman_active": true, "kinetic_energy": "O 80%, As 18%", "motion": "stretches Bi–O"}, {"frequency_cm-1": 417, "symmetry": "E (⊥ c)", "relative_intensity": 3, "raman_active": true, "kinetic_energy": "O 86%", "motion": "bends AsO₄ groups"}, {"frequency_cm-1": 477, "symmetry": "A2", "relative_intensity": null, "raman_active": false, "kinetic_energy": "O 97%", "motion": "stretches Bi–O"}, {"frequency_cm-1": 598, "symmetry": "E (⊥ c)", "relative_intensity": 100, "raman_active": true, "kinetic_energy": "O 96%", "motion": "stretches Bi–O"}, {"frequency_cm-1": 698, "symmetry": "A1 (∥ c)", "relative_intensity": 43, "raman_active": true, "kinetic_energy": "O 81%, As 19%", "motion": "stretches As–O antisymmetrically"}, {"frequency_cm-1": 726, "symmetry": "E (⊥ c)", "relative_intensity": 59, "raman_active": true, "kinetic_energy": "O 81%, As 19%", "motion": "stretches As–O antisymmetrically"}, {"frequency_cm-1": 773, "symmetry": "A1 (∥ c)", "relative_intensity": 6, "raman_active": true, "kinetic_energy": "O 99%", "motion": "stretches As–O symmetrically"}]}, "structure": {"cell": {"a": 7.977, "c": 9.29}, "sites": [["Bi", "9b", 0.1563, 0.8437, 0], ["As", "3a", 0, 0, 0.6456], ["O", "3a", 0, 0, 0.8309], ["O", "9b", 0.2083, 0.7917, 0.7457], ["O", "9b", 0.2177, 0.7823, 0.2473]], "relaxed_in": "r²SCAN", "starting_structure": "a calculated one, made by putting other elements into a structure from the Materials Project or the Crystallography Open Database and relaxing it with the learned potential PET-OMat"}, "ground_state": {"method": "r²SCAN", "program": "dft", "energy_above_hull_meV_per_atom": 57, "magnetic_order": "none"}, "notes_on_the_results": {"notes": ["The Born charges, as means over directions and each element's atoms, are 4.22 for Bi, 4.37 for As and −2.43 for O. A line's dipole needn't follow from the mean Born charges, since their principal values run from 3.47 to 5.00 for Bi and from −4.15 to −1.01 for O.", "In this method a strain lowers the structure's energy, so it is mechanically unstable, and these values are for it undistorted.", "The remaining notes are on the crystal's structure and ground state.", "Without spin–orbit coupling, a wide gap in r²SCAN of an oxide of Bi is typically within about 10% of the measured edge of absorption."]}, "run_times": {"this_property": ["r²SCAN DFPT Γ-point phonons, permittivity and Born charges with their ground state (11 atoms, 108 k-points, further k-points of its own for the field's response): 2.3 min on 4 vCPUs (Intel Xeon Platinum 8488C)."]}}